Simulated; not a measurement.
{"series": "Films of HfCo2Si2 (ThCr2Si2 type) with diffuse faces", "what_changes": "the face and the current's direction", "about": "These values are gathered from the members' own records, and the series may have further members that aren't given here. A pair of members is compared in the methods that have both. The methods disagree on it if two put it in opposite orders, each by more than any stated margin, and it's otherwise too close to tell if one is within that margin. Signs are counted likewise. A percentage is null where the mean size is within the margin. Agreement between methods doesn't show that they're right.", "quantities": [{"quantity": "the resistivity at 10 nm and 295 K, in µΩ cm", "methods_and_checks": ["Plane-wave PAW DFT, on perfect crystals, each at its functional's own 0 K lattice. Each film or square line is a flawless single crystal at 295 K, with the bulk's bands, and with walls that are assumed to scatter every electron diffusely. Grain boundaries, liners, surface states and confinement are left out, so the narrowest widths only show that model's limit. It's solved in the relaxation-time approximation, in which each state takes the transport time of the nearest patch of the Fermi surface in the bulk's full Boltzmann solution for scattering by phonons. A mean is over 192 evenly spread orientations, as for long grains in series. This model passed its lab check on elemental metals' films. With diffuse faces the main method differed from 16 measured rises in resistivity of thin single-crystal films, of 6 elemental metals and nearly all from one laboratory, by 39% on average (12 too low), where our limit for passing is 50%, and gave about half of the one magnet's. It differed from 12 less certain values by a factor of 1.5 on average. An earlier study of this model missed a stricter limit on more films. Lines are unchecked. No compound has a firm check. The indices count a conventional cell whose a, b and c are 3.70, 3.70 and 9.55 Å."], "members": [{"member": "(001), with the current along [100]", "r²SCAN": 28.6, "PBEsol": 28.6, "RPBE": 32.1, "r²SCAN with spin–orbit coupling": 29.5}, {"member": "(001), with the current at right angles to [100]", "r²SCAN": 28.6, "PBEsol": 28.6, "RPBE": 32.1, "r²SCAN with spin–orbit coupling": 29.5}, {"member": "(100), with the current along [010]", "r²SCAN": 25.5, "PBEsol": 25.8, "RPBE": 28.7, "r²SCAN with spin–orbit coupling": 26.2}, {"member": "(100), with the current at right angles to [010]", "r²SCAN": 10.9, "PBEsol": 10.8, "RPBE": 11.9, "r²SCAN with spin–orbit coupling": 11.1}, {"member": "(110), with the current along [1-10]", "r²SCAN": 24.0, "PBEsol": 24.3, "RPBE": 27.1, "r²SCAN with spin–orbit coupling": 24.6}, {"member": "(110), with the current at right angles to [1-10]", "r²SCAN": 10.8, "PBEsol": 10.9, "RPBE": 12.0, "r²SCAN with spin–orbit coupling": 11.2}, {"member": "(101), with the current along [010]", "r²SCAN": 26.3, "PBEsol": 26.8, "RPBE": 29.7, "r²SCAN with spin–orbit coupling": 27.1}, {"member": "(101), with the current at right angles to [010]", "r²SCAN": 12.7, "PBEsol": 12.7, "RPBE": 14.0, "r²SCAN with spin–orbit coupling": 13.1}, {"member": "(111), with the current along [1-10]", "r²SCAN": 24.6, "PBEsol": 24.7, "RPBE": 27.6, "r²SCAN with spin–orbit coupling": 25.2}, {"member": "(111), with the current at right angles to [1-10]", "r²SCAN": 11.8, "PBEsol": 11.8, "RPBE": 13.0, "r²SCAN with spin–orbit coupling": 12.2}], "agreement": {"margin": 0.2, "all methods": {"on_each_member's_sign": {"agree": 10, "disagree": 0}, "on_each_pair's_order": {"agree": 43, "disagree": 0, "too_close_to_tell": 2}}, "PBEsol against r²SCAN": {"on_each_member's_sign": {"agree": 10, "disagree": 0}, "on_each_pair's_order": {"agree": 43, "disagree": 0, "too_close_to_tell": 2}, "mean_difference": 0.12, "mean_absolute_difference_as_percent_of_the_mean_size": 0.7, "mean_absolute_difference_in_changes_between_members_as_percent_of_their_mean_size": 2.4}, "RPBE against r²SCAN": {"on_each_member's_sign": {"agree": 10, "disagree": 0}, "on_each_pair's_order": {"agree": 43, "disagree": 0, "too_close_to_tell": 2}, "mean_difference": 2.44, "mean_absolute_difference_as_percent_of_the_mean_size": 12.0, "mean_absolute_difference_in_changes_between_members_as_percent_of_their_mean_size": 14.0}, "r²SCAN with spin–orbit coupling against r²SCAN": {"on_each_member's_sign": {"agree": 10, "disagree": 0}, "on_each_pair's_order": {"agree": 43, "disagree": 0, "too_close_to_tell": 2}, "mean_difference": 0.59, "mean_absolute_difference_as_percent_of_the_mean_size": 2.9, "mean_absolute_difference_in_changes_between_members_as_percent_of_their_mean_size": 3.2}}}]}